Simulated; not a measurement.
{"formula": "Rb2MnSiS4", "space_group": "Fddd", "property": "magnetic ground state among collinear orders", "method": {"name": "r²SCAN+rVV10", "program": "dft", "known_error": "On insulators without a U in our tests, it told rightly whether a magnet has a net moment or is an antiferromagnet in 124 of 135, missed measured ordered moments by 0.4 μB on average, and gave an order to 9 of 22 that really have none. Its competing phases and elements may have used any of our builds. Put on one zero, their energies agreed within 0.13 meV per atom in nine of ten, but about one magnetic run in fifty ended in another state."}, "notes": ["The moments are spins alone, and a site's is that within a sphere whose radius is about 0.4 of its atom's shortest bond.", "Without a U, the gap in r²SCAN+rVV10 of a compound with moments on an open d shell can be several times too narrow."], "caution": "Some of these results are doubtful; see the notes after them.", "structure": {"origin_choice": 2, "cell": {"a": 5.865, "b": 13.186, "c": 22.777}, "sites": [["Rb", "16g", 0.125, 0.125, 0.4447], ["Mn", "8a", 0.125, 0.125, 0.125], ["Si", "8b", 0.125, 0.125, 0.625], ["S", "32h", 0.0901, 0.2821, 0.9284]], "relaxed_in": "r²SCAN+rVV10", "starting_structure": "a calculated one, made by putting other elements into a structure from the Materials Project or the Crystallography Open Database and relaxing it with the learned potential PET-OMat"}, "values": {"magnetic_order": "antiferromagnetic", "kind_of_order_is_decided_in_this_method": true, "net_moment_μB_per_formula_unit": 0.0, "site_moments_μB": {"Mn": [4.14, -4.14], "S": [0.03, -0.03]}, "list_of_orders": [{"order": "the ground state's order (spins opposed in all of the Mn–Mn pairs at 5.87 Å, 1/4 at 6.74 Å and half at 7.22 Å)", "energy_meV_per_magnetic_atom": -8.5}, {"order": "spins opposed in all of the Mn–Mn pairs at 5.87 Å, 3/4 at 6.74 Å and half at 7.22 Å", "energy_meV_per_magnetic_atom": -8.5}, {"order": "spins opposed in none of the Mn–Mn pairs at 5.87 Å, half at 6.74 Å and all at 7.22 Å", "energy_meV_per_magnetic_atom": -0.4}, {"order": "spins opposed in none of the Mn–Mn pairs at 5.87 Å, all at 6.74 Å and none at 7.22 Å", "energy_meV_per_magnetic_atom": -0.1}, {"order": "parallel spins", "energy_meV_per_magnetic_atom": 0}]}, "ground_state": {"method": "r²SCAN+rVV10", "program": "dft", "energy_above_hull_meV_per_atom": 1}, "notes_on_the_results": {"notes": ["By their coarse meshes of k-points, the list's energies can be several meV off.", "Spins are opposed in all of the Mn–Mn pairs at 5.87 Å and in 1/4 at 6.74 Å. The spins form (111) layers 1.3 to 3.9 Å apart, two up and two down.", "This is the lowest state found from six collinear starts. The list's distances and energies, per Mn, are from rougher runs with fewer k-points, on the structure relaxed from parallel spins. With the full k-points, and relaxed only where that promised a gain, this state lies 8.5 meV per Mn below parallel spins. Relaxing this order promised next to no gain, so its structure is the one to which the parallel start relaxed. The list leaves out further states, from −0.1 up."]}}